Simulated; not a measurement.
{"formula": "BaMnP2S8", "space_group": "P-3", "property": "effective masses", "method": {"name": "r²SCAN without spin–orbit coupling or phonons, as the bare bands' conductivity masses, averaged over each edge's carriers at 300 K", "program": "The DFT code and BoltzTraP2 26.3.1", "known_error": "We have no test on magnets, whose masses depend strongly on the functional."}, "notes": ["A carrier's mass is the harmonic mean over directions.", "The distance to the next band is the least at one k-point, among the states within 0.1 eV of the edge.", "A density-of-states mass is that of one band with both spins which would hold as many carriers.", "The moments are held in their order, which a real crystal may have lost at 300 K. Another order, even of nearly the same energy, can halve or double a heavy mass.", "Coordinates of k are in the reciprocal axes of the conventional cell.", "The remaining notes are on the crystal's structure and ground state.", "r²SCAN can choose the wrong magnetic order, or give one to a crystal that really has none."], "caution": "Some of these results are doubtful; see the notes after them.", "values": {"electron_mass_mₑ": 2.2, "electron_masses_by_direction_mₑ": {"in the ab plane": 1.7, "along c": 4.8}, "electron_density_of_states_mass_mₑ": 3.7, "effective_density_of_conduction_states_at_300_K_per_cm3": 1.8e+20, "conduction_bottom_at": "M", "distance_to_the_next_conduction_band_of_its_spin_eV": 0.2, "distance_to_the_conduction_bottom_of_the_other_spin_eV": 0.68, "hole_mass_mₑ": 1.3, "hole_masses_by_direction_mₑ": {"in the ab plane": 1.1, "along c": 2.6}, "hole_density_of_states_mass_mₑ": 1.5, "effective_density_of_valence_states_at_300_K_per_cm3": 4.6e+19, "valence_top_at": "near k = (0.67, −0.33, 0.22)", "distance_to_the_next_valence_band_of_its_spin_eV": 0.17, "distance_to_the_valence_top_of_the_other_spin_eV": 0.06}, "structure": {"cell": {"a": 5.882, "c": 8.662}, "sites": [["Ba", "1a", 0, 0, 0], ["Mn", "1b", 0, 0, 0.5], ["P", "2d", "1/3", "2/3", 0.2726], ["S", "2d", "1/3", "2/3", 0.0418], ["S", "6g", 0.0026, 0.3217, 0.6657]], "relaxed_in": "r²SCAN", "starting_structure": "a calculated one from the Alexandria database"}, "ground_state": {"method": "r²SCAN", "program": "dft", "energy_above_hull_meV_per_atom": 98, "magnetic_order": "ferromagnetic", "kind_of_order_is_decided_in_this_method": false}, "notes_on_the_results": {"notes": ["The real crystal may be a metal, without these band edges.", "The remaining notes are on the crystal's structure and ground state.", "The magnetic order is undecided, since the lowest states are too close to rank with confidence.", "The gap depends on the order: in r²SCAN and on the same k-points, another state, with opposed spins and no net moment, has a gap that is 0.06 eV wider.", "Without a U, the gap in r²SCAN of a compound with moments on an open d shell can be several times too narrow."]}, "run_times": {"this_property": ["r²SCAN single point with band energies, 6 runs (12 atoms, 192 k-points, spin-polarised): from 9 s (bands at 1 k-point) to 30 s (bands at 320 k-points) on 16 vCPUs (AMD EPYC), summing to 1.9 min.", "BoltzTraP2, band interpolation and Boltzmann transport (12 atoms, 10 bands, 532 irreducible k-points): 9 s on 4 vCPUs (AMD EPYC).", "Together these used 30 vCPU-minutes."]}}